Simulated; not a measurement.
{"formula": "Ba2ZrMoO6", "space_group": "I4/mmm", "property": "relaxed structure and formation energy", "method": {"name": "r²SCAN+U (U = 2.7 eV on Mo)", "program": "our DFT code", "known_error": "On oxides and halides with a U in our tests, it missed measured formation enthalpies by 0.03 eV per atom and volumes by 1% on average. Its competing phases and elements may have used one too. Put on one zero, their energies agreed within 0.13 meV per atom in nine of ten, but about one magnetic run in fifty ended in another state."}, "notes": ["A learned potential took the relaxation's first steps, and DFT finished it. No distortion of lower symmetry was looked for, except any that an order of spins or orbitals brings, so the crystal may be unstable against one.", "The hull is built from a list of measured and predicted phases of these elements, in the same method. Most of those were relaxed by a learned potential and then loosely by DFT, which in a few left the potential's cell as it was.", "The energies of the metals with a U, and of O₂, F₂ and Cl₂, each have a shift that is fitted to measured formation enthalpies.", "A label such as O1 counts that element's sites, in the structure's order.", "Our list of phases has no other structure of this formula, so none was compared.", "In r²SCAN+U, our DFT code puts Mo₂O₃, of which our lists have no measured sample, 0.2 eV per Mo below a mixture of Mo and MoO₂, with the metal at its fitted energy. VASP, whose U acts on other orbitals, puts it 0.1 eV above. So the energy of a reaction in which trivalent Mo changes its valence is unsure by a few tenths of an eV per Mo, which can bear on the energy above the hull. The U also works against Mo–Mo bonds, and removes the pairs of MoO₂'s measured structure.", "Its gap is called direct or indirect in the zone of the magnetic cell, which is twice as large as the crystal's primitive cell and folds its bands.", "The gap in r²SCAN+U may be too narrow, but a U on Mo or W can also open a gap in a crystal that is really a metal.", "r²SCAN+U can choose the wrong magnetic order, or give one to a crystal that really has none.", "With a U, an order of the d orbitals can distort a crystal far more than it really does."], "caution": "Some of these results are doubtful; see the notes after them.", "structure": {"cell": {"a": 5.826, "c": 8.394}, "sites": [["Ba", "4d", 0, 0.5, 0.25], ["Zr", "2a", 0, 0, 0], ["Mo", "2b", 0, 0, 0.5], ["O", "4e", 0, 0, 0.2487], ["O", "8h", 0.2553, 0.2553, 0]], "relaxed_in": "r²SCAN+U (U = 2.7 eV on Mo)", "before_relaxation": {"source": "a calculated one from the Alexandria database", "space_group": "Fm-3m", "cell": {"a": 8.409}, "sites": [["Ba", "8c", 0.25, 0.25, 0.25], ["Zr", "4a", 0, 0, 0], ["Mo", "4b", 0.5, 0.5, 0.5], ["O", "24e", 0.2524, 0, 0]]}}, "values": {"formation_energy_eV_per_atom": -3.161, "energy_above_hull_meV_per_atom": 2, "band_gap_eV": 0.72, "gap_is_direct": false, "least_direct_gap_eV": 0.76, "density_g_per_cm3": 6.5, "volume_Å3_per_atom": 14.24, "magnetic_order": "antiferromagnetic", "kind_of_order_is_decided_in_this_method": true, "net_moment_μB_per_formula_unit": 0.0, "dimensions_of_bonding": 3, "is_polar": false, "nearest_neighbours_Å": {"Mo–O": 2.02, "Zr–O": 2.09, "Ba–O": 2.91}, "neighbours": {"Ba": "12 O (4 at 2.91 and 8 at 2.94 Å) [BaO₁₂ cuboctahedron]", "Zr": "6 O (2 at 2.09 and 4 at 2.10 Å) [ZrO₆ octahedron]", "Mo": "6 O (4 at 2.02 and 2 at 2.11 Å) [MoO₆ octahedron]", "O1": "1 Zr at 2.09 Å, 1 Mo at 2.11 Å (Zr–O–Mo 180°) and 4 Ba at 2.91 Å", "O2": "1 Mo at 2.02 Å, 1 Zr at 2.10 Å (Mo–O–Zr 180°) and 4 Ba at 2.94 Å"}, "shortest_distances_of_other_pairs_Å": {"Ba–Zr": 3.59, "Ba–Mo": 3.59}, "lowest_mixture_of_other_formulas": [{"formula": "BaZrO3", "space_group": "Pm-3m", "share_of_atoms": 0.5, "formation_energy_eV_per_atom": -3.685, "structure_is_from": "the Materials Project"}, {"formula": "BaMoO3", "space_group": "P4/mmm", "share_of_atoms": 0.5, "formation_energy_eV_per_atom": -2.641, "structure_is_by_analogy": true}], "energy_above_that_mixture_meV_per_atom": 2}, "notes_on_the_results": {"notes": ["The crystal's relaxation began in space group Fm-3m with 10 atoms in the primitive cell, and didn't keep that symmetry.", "Through its 12 O, Ba shares faces with 6 Ba, 4 Zr and 4 Mo, and corners with 12 Ba. Through its 6 O, Zr shares faces with 8 Ba, and corners with 6 Mo. Through its 6 O, Mo shares faces with 8 Ba, and corners with 6 Zr.", "The formation energy is relative to bcc Ba, ω-Zr (not its usual form), Mo's fitted energy and O₂'s fitted energy.", "Against the structure on which the magnetic orders were first compared, the lowest one's relaxation strains the crystal by up to 1.4%.", "Occupations of the d shells' natural orbitals, out of 1 for each spin, with U = 2.7 eV on Mo: Mo, majority 0.97 × 2, 0.37, 0.33, 0.28 and minority 0.33, 0.31, 0.22, 0.18 × 2.", "The electrons with a U may settle in several states, and this is the lowest that a search found in this cell. The orbitals with a U have less symmetry than the starting structure, and the atoms were free to follow."]}, "run_times": {"relaxation_and_ground_state": ["The learned potential PET-MAD, first guess at the structure, which DFT may not use (10 atoms): 10 s on 4 vCPUs (Intel Xeon).", "Our DFT code, r²SCAN+U single point, 4 runs (10 atoms): from 6 s (108 k-points, light settings) to 21 s (4×4×4 k-mesh, spin-polarised) on 4 vCPUs (AMD EPYC), summing to 53 s.", "Our DFT code, r²SCAN+U search for the lowest filling of the orbitals, 4 runs (spin-polarised, light settings): from 19 s (20 atoms, 8 k-points) to 58 s (10 atoms, 16 k-points) on 4 vCPUs (AMD EPYC), summing to 2.9 min.", "Our DFT code, r²SCAN+U single point, 22 runs (spin-polarised): from 8 s (10 atoms, 98 k-points, light settings) to 64 s (20 atoms, 54 k-points, light settings) on 4 vCPUs (AMD EPYC), summing to 6.0 min.", "Our DFT code, r²SCAN+U single point, 8 runs (spin-polarised): from 7 s (20 atoms, 54 k-points, light settings) to 60 s (40 atoms, 64 k-points, light settings) on 16 vCPUs (AMD EPYC), summing to 3.7 min.", "Our DFT code, r²SCAN+U relaxation, 7 runs (spin-polarised): from 9 s (10 atoms, 5×5×5 k-mesh, 3 steps) to 64 s (10 atoms, 7×7×7 k-mesh, 18 steps) on 16 vCPUs (AMD EPYC), summing to 3.7 min.", "Our DFT code, r²SCAN+U single point with band energies, 2 runs (20 atoms, 150 k-points, spin-polarised): 15 s (bands at 68 k-points) and 15 s (bands at 14 k-points) on 16 vCPUs (AMD EPYC).", "Together these used 2.8 vCPU-hours."]}}